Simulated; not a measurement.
{"formula": "SrNi3Zn2", "space_group": "P6/mmm", "property": "plasma frequency and Fermi velocity", "method": {"name": "r²SCAN", "program": "The DFT code and BoltzTraP2 26.3.1", "known_error": "In our tests on 28 metals, its plasma frequencies missed the measured ones by 13% in the median and were mostly too high, most of all in the magnets Fe and FeSn, at 1.7 and 2.6 times the measured."}, "notes": ["BoltzTraP2 interpolated the bands from 1170 irreducible k-points. The sums over the Fermi surface are at 300 K, without spin–orbit coupling. The plasma frequency is Drude's, unscreened. All electrons are taken to have one mean free path λ, which isn't calculated. Correlations that make electrons heavier are left out."], "structure": {"cell": {"a": 5.265, "c": 3.832}, "sites": [["Sr", "1a", 0, 0, 0], ["Ni", "3g", 0.5, 0, 0.5], ["Zn", "2c", "1/3", "2/3", 0]], "relaxed_in": "r²SCAN", "starting_structure": "a calculated one from the Open Quantum Materials Database"}, "values": {"plasma_frequency_eV": 4.56, "rms_fermi_velocity_1e5_m_per_s": 5.04, "resistivity_times_mean_free_path_1e-16_ohm_m2": 13.0, "lowest_plasma_frequency_eV": 3.07, "highest_plasma_frequency_eV": 6.59, "resistivity_times_mean_free_path_along_best_axis_1e-16_ohm_m2": 7.36, "resistivity_times_mean_free_path_along_worst_axis_1e-16_ohm_m2": 21.0}, "ground_state": {"method": "r²SCAN", "program": "dft", "energy_above_hull_meV_per_atom": 8, "magnetic_order": "none"}, "notes_on_the_results": {"notes": ["The plasma frequency is 3.07 eV in the ab plane and 6.59 along c, with a root mean square of 4.56. On their own k-mesh, these sums have 0.48 states per eV and atom at the Fermi level.", "The resistivity times λ is 21.0 × 10⁻¹⁶ Ω m² in the ab plane and 7.36 along c, with a harmonic mean of 13.0."]}, "run_times": {"this_property": ["r²SCAN single point with band energies, 5 runs (6 atoms, 640 k-points): from 15 s (bands at 84 k-points) to 29 s (bands at 320 k-points) on 4 vCPUs (AMD EPYC), summing to 1.9 min.", "r²SCAN single point with band energies, 2 runs (6 atoms, 640 k-points): 9 s (bands at 468 k-points) and 16 s (bands at 1,170 k-points) on 16 vCPUs (AMD EPYC).", "BoltzTraP2, band interpolation and Boltzmann transport, 4 runs (6 atoms, 4 bands): from 6 s (84 irreducible k-points) to 16 s (1,170 irreducible k-points) on 4 vCPUs (AMD EPYC), summing to 38 s.", "Together these used 17 vCPU-minutes."]}}